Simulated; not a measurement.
{"formula": "PdAgZn2", "space_group": "P4/mmm", "property": "electric field gradients and quadrupole couplings", "method": {"name": "r²SCAN", "program": "our DFT code", "known_error": "In our tests on 74 crystals, 83 quadrupole couplings of various elements lay typically 10% from the measured ones, and within 25% four times in five, though small ones can be far off."}, "notes": ["The gradients are for atoms at rest. Vzz is the tensor's principal value of largest size. A coupling is the size of eQVzz/h, for the isotope's tabulated quadrupole moment Q (Stone, IAEA, INDC(NDS)-0833, 2021).", "The gradient at Pd is what is left of large parts that cancel. In our repeats of gradients over 0.3 × 10²¹ V/m² that passed our other checks, our DFT code's and VASP's sizes differed by over a quarter at 3 of 36 sites of Pd and 12 of 55 of Pt."], "caution": "Some of these results are doubtful; see the notes after them.", "structure": {"cell": {"a": 3.067, "c": 6.27}, "sites": [["Pd", "1a", 0, 0, 0], ["Ag", "1b", 0, 0, 0.5], ["Zn", "2h", 0.5, 0.5, 0.2341]], "relaxed_in": "r²SCAN", "starting_structure": "a calculated one from the Alexandria database"}, "values": {"sites": {"Pd": {"Vzz_1e21_V_per_m2": 2.06, "asymmetry": 0.0, "isotope": "105Pd", "quadrupole_coupling_size_MHz": 32.9, "highest_NQR_line_MHz": 9.87}, "Ag": {"Vzz_1e21_V_per_m2": -0.79, "asymmetry": 0.0}, "Zn": {"Vzz_1e21_V_per_m2": 0.16, "asymmetry": 0.0, "Vzz_axis": "along c", "isotope": "67Zn", "quadrupole_coupling_size_MHz": 0.474, "highest_NQR_line_MHz": 0.142}}}, "ground_state": {"method": "r²SCAN", "program": "our DFT code", "energy_above_hull_meV_per_atom": 33, "magnetic_order": "none"}, "notes_on_the_results": {"notes": ["At Zn, a coarser mesh of k-points changes the gradient by 22%.", "At Pd and Ag, a coarser mesh of k-points may change the gradient by up to a quarter, or by 0.04 × 10²¹ V/m² where it is small."]}, "run_times": {"this_property": ["Our DFT code, r²SCAN single point with electric field gradients (4 atoms, 16,848 k-points): 17 s on 16 vCPUs (AMD EPYC).", "Our DFT code, r²SCAN single point with electric field gradients (4 atoms, 6,498 k-points): 26 s on 4 vCPUs (AMD EPYC).", "Together these used 6.3 vCPU-minutes."]}}